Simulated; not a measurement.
{"what": "the Mo 3d and S 2p XPS lines at a defect", "defect": "a vacancy of S", "place": "1.5 Å into the monolayer MoS₂ from interface 2, monolayer MoS₂ over amorphous HfO₂", "stack": "amorphous HfO₂ on monolayer MoS₂", "model": "The clean cell has 198 atoms and is 12.7 × 11.0 Å in the plane. It repeats 6 Å of monolayer MoS₂ and 13 Å of amorphous HfO₂, with no vacuum. The periodic stack alternates unstrained monolayer MoS₂ with amorphous HfO₂, whose outermost O atoms are 11 Å apart, across van der Waals gaps. One S atom has a weak bond of 2.9 Å to an exposed Hf. The oxide's faces have 2.9 hydroxyl groups per nm². The oxide was melted and quenched alone, between flat walls, on the learned potential NEP89, and then annealed on the learned potential PET-MAD, while a restraint kept the film from polarising along the normal. This one was chosen from 8 that r²SCAN+rVV10 relaxed, by their energies, gaps, built-in fields and odd coordinations. r²SCAN+rVV10 aged it by keeping whichever of 252 local disturbances lowered it without ordering the glass further, and relaxed its atoms and its period. It is one model of many possible local structures.", "method": "XPS binding energies by ΔSCF in VASP 6.6.1, with plane waves to 420 eV and PAW potentials, in the screened hybrid HSE06, the meta-GGA r²SCAN and the GGA PBEsol, each self-consistent. A binding energy is the total energy with one core electron taken from one atom, less the ground state's, with the atoms held. The valence electrons relax about the hole. The hole is spherical and has no spin, and the other core electrons are frozen, so there are no multiplets, spin–orbit splittings, satellites or widths. The structures were relaxed beforehand in our DFT code's HSE06 with D3(BJ). The runs have the one k-point (¼, ¼, ¼). The electron leaves the cell, and the hole's periodic images are removed by this study's own solution of Komsa and Pasquarello's model, with the layers' calculated optical permittivities. That leaves a lone hole at its nearest interface, with the thick layer on each side going on for ever, and with any layer of under 8.5 Å between them as it is. No layer has free carriers. That model has 0.9 Å of vacuum on each side of the monolayer, which best fitted the calculated potential about holes in such stacks. The defect has the lowest form that a search found near its site, from starts that were built by rule or proposed by learned potentials. It's named as it was built, and its bonds show what it became. Only a few of the added and near atoms have a hole. Most near ones were picked for a bond to an added atom or for the largest change of their potential in our DFT code, so they aren't typical. Each charge has the spin that a search for lower electronic states found in our DFT code, and keeps it with the hole. Of the charges that stayed at the defect, those given are up to three that HSE06 has lowest as the Fermi level crosses the gap of monolayer MoS₂, with the one at its top, and the neutral one of a bare O vacancy. None under −4 was tried, and those over +4 only for some impurities and added protons. The defect's own images are removed by that model too, with static permittivities, and its cell is lined up with the clean stack at the far atoms. The PAW files are H, Hf_sv_GW, Mo_sv, O and S_GW. VASP's warning from BRMIX comes once, as a charged cell's run starts from neutral atoms' densities, and is harmless there. Where mixing didn't settle, a run went on by direct minimisation, and any error from FEXCP is that first try's.", "known_errors": "Against measurements, this study's HSE06 values (r²SCAN's at metals) were off on average by 0.32 eV (28.4%) in 55 shifts of atoms at interfaces or defects (with the right sign in 50 of the 51 of 0.3 eV or more), 0.33 eV (12.1%) in 16 shifts between layers (with the right sign in 16 of the 16 of 0.3 eV or more) and 0.42 eV (42% of a typical shift of 1 eV) in 38 lines counted from another element's or from a metal's Fermi level. Our marks are 25% with nine right signs in ten for each of the first two groups, and 0.5 eV for the third. By those, the first misses. Without GeO₂'s values, whose miss led us to change Ge's PAW file, the first group was 0.29 eV (26.6%) off, and the first misses. 49 more measured values have no calculated one. A measured peak's assignment to a bonding is itself often inferred, and some were measured on another shell, as Ga's and Ge's 3d. As a test of the frozen core, HSE06's shifts between gas molecules were set against all-electron ΔSCF in PySCF: Mo 3d was, in one shift, 0.33 eV (7%) too large; S 2p was, on average over 2 shifts, 0.52 eV (7%) too large. In r²SCAN, a cell of twice the area moved six shifts in three clean stacks by up to 0.04 eV (4% of a shift of 1 eV), and a 4 × 4 mesh of k-points by up to 0.01. A shift between two layers includes this model's interface dipole. Its error can only be judged from the band offsets, which have the functional's own error too. Over this study's defects the size checks average 0.02, 0.03 and 0.07 eV at charges 0, ±1 and ±2 (about 9, 3 and 6% of the initial-state changes), though far-reaching forms have none. At ±3 and ±4, where few have one, the correction for the defect's images averages 0.4 eV (25%). No higher charge has one, so those are the least sure. ", "notes": ["In HSE06 the hole on S13 in charge +1 moves the unpaired electrons among the defect's atoms, which is counted in its screening, though sudden photoemission need not do that.", "An unpaired electron splits the lines of the atoms that it lies on, and the values are of the mean.", "No value is given where it wasn't run, as r²SCAN's hole had drawn electrons into an empty level. That is so in HSE06 for Mo12 in charge +1.", "No value is given where the hole pulls an empty level under the filled ones, and draws electrons into it, which sudden photoemission need not do. That is so in r²SCAN for Mo12 in charge +1 and S13 in charge +1.", "No value is given where the ground state's electrons don't lie as in the state that was relaxed. That is so in PBEsol for Mo12 in charge +1 and S13 in charge +1."], "conventions": "A shift is positive where the binding energy is higher, and counts from a layer's mean line in the clean stack: Mo 3d and S 2p from that of the monolayer MoS₂. A mean line is that of the layer's regular inner atoms, with their mean initial state and the mean screening of up to three of them. A shift's initial-state part is that of the core's Kohn–Sham level in the ground state, and its final-state part is the rest, which comes from how the hole is screened. Each binding energy is calculated as a difference from the same line in a gas, and put on an absolute scale by the measured Mo 3d₅/₂ at 233.9 eV in Mo(C₅H₅)₂H₂ (as given in Wiebelhaus, Inorg. Chem.) and S 2p₃/₂ at 170.2 eV in H₂S (as given in Jolly, Lawrence Berkeley Laboratory report LBL-2565, 1974). A shift uses no measured value. The valence edge of monolayer MoS₂ is the lone sheet's, at the layer's middle in the clean stack, in each functional's own bands, and a crystal's includes spin–orbit coupling. Its distance from this cell's last filled level is our DFT code's, with r²SCAN's for PBEsol. A measurement from the Fermi level is higher by that level's height over the edge. An IAO charge is an atom's charge in our DFT code's intrinsic atomic orbitals, in HSE06, without the hole. Atoms keep their numbers in the clean stack. A depth counts from the plane that divides two layers, which an interface's own atoms can lie on either side of. Interface 1 is monolayer MoS₂ under amorphous HfO₂. Interface 2 is monolayer MoS₂ over amorphous HfO₂. Added atoms follow the last. A change is an atom's binding energy with the defect, less its own in the clean stack. Places in Å count from the defect's centre, with z across the layers. A size check is what a cell of twice the area, relaxed again, would add to a line's initial-state part, going by the potential at that atom in our DFT code's HSE06. The values don't include it.", "mean_lines_of_the_clean_stack": [{"line": "Mo 3d", "layer": "monolayer MoS₂", "inner_atoms": 16, "of_which_a_hole_counts_in_the_mean": 1, "shift_eV": "the zero", "Mo 3d₅/₂ binding energy from the valence edge of monolayer MoS₂, eV": {"HSE06": 228.28, "r²SCAN": 228.4, "PBEsol": 228.4}, "standard_deviation_of_their_initial_state_shifts_in_PBEsol_eV": 0.04, "slope_of_the_layer's_initial_state_shifts_along_z_in_PBEsol_eV_per_nm": -0.06, "part of the line that is screening by the other layers, in the continuum model, eV": 0.11}, {"line": "S 2p", "layer": "monolayer MoS₂", "inner_atoms": 31, "of_which_a_hole_counts_in_the_mean": 1, "shift_eV": "the zero", "S 2p₃/₂ binding energy from the valence edge of monolayer MoS₂, eV": {"HSE06": 160.77, "r²SCAN": 160.97, "PBEsol": 161.27}, "standard_deviation_of_their_initial_state_shifts_in_PBEsol_eV": 0.06, "slope_of_the_layer's_initial_state_shifts_along_z_in_PBEsol_eV_per_nm": -0.06, "part of the line that is screening by the other layers, in the continuum model, eV": 0.13}], "the_same_atoms_in_the_clean_stack": [{"atom": "Mo12", "place": "3.1 Å into the monolayer MoS₂ from interface 2", "bonds_angstrom": {"S43": 2.387, "S4": 2.388, "S14": 2.388, "S5": 2.389, "S13": 2.395, "S44": 2.396}, "iao_charge": 0.41, "Mo 3d shift, eV": {"HSE06": 0.0, "r²SCAN": 0.0, "PBEsol": 0.0}, "parts_of_PBEsol's_shift_eV": {"initial_state": 0.0, "final_state": 0.0}}, {"atom": "S13", "place": "1.5 Å into the monolayer MoS₂ from interface 1", "bonds_angstrom": {"Mo23": 2.382, "Mo12": 2.395, "Mo26": 2.396}, "bond_angles_degrees": [83, 83, 83], "iao_charge": -0.17, "S 2p shift, eV": {"HSE06": -0.08, "r²SCAN": -0.08, "PBEsol": -0.08}, "parts_of_PBEsol's_shift_eV": {"initial_state": -0.06, "final_state": -0.02}}], "with_the_defect": [{"charge": "+1", "net_spin_moment_mu_B": 1, "hirshfeld_spins_in_dft's_HSE06": {"Mo12": 0.25, "Mo23": 0.21, "Mo26": 0.23}, "Fermi levels at which our DFT code's HSE06 has it lowest of the charges that stayed at the defect, in eV over the valence edge of monolayer MoS₂ where that layer comes nearest, in a gap of 2.12 eV": [0.0, 0.18], "place": "1.5 Å into the monolayer MoS₂ from interface 2", "atoms_with_a_hole": [{"atom": "Mo12", "which": "2.4 Å from the defect's centre", "place": "3.0 Å into the monolayer MoS₂ from interface 1", "bonds_angstrom": {"S13": 2.36, "S4": 2.362, "S43": 2.364, "S5": 2.368, "S44": 2.375}, "iao_charge": 0.4, "size_check_eV": 0.02}, {"atom": "S13", "which": "3.1 Å from the defect's centre", "place": "1.6 Å into the monolayer MoS₂ from interface 1", "bonds_angstrom": {"Mo23": 2.349, "Mo12": 2.36, "Mo26": 2.362}, "bond_angles_degrees": [85, 85, 85], "iao_charge": -0.14, "S 2p shift, eV": {"HSE06": 0.16}, "change_eV": {"HSE06": 0.24}, "size_check_eV": 0.0}], "near_atoms_angstrom": {"Mo26": [0.07, 1.68, 1.59], "Mo12": [-1.53, -1.08, 1.58], "Mo23": [1.65, -1.09, 1.63], "S16": [-1.48, 2.56, 0.02], "S28": [1.63, 2.57, 0.06], "S44": [-3.05, -0.17, 0.01], "S13": [0.05, -0.16, 3.07], "S25": [3.15, -0.16, 0.08], "S5": [-1.49, -2.87, 0.03], "S11": [1.62, -2.87, 0.07], "O140": [0.32, -0.88, -3.26], "Mo48": [-3.06, 1.65, 1.55], "O181": [1.76, 1.11, -3.34], "Mo38": [3.2, 1.65, 1.61], "Hf76": [-0.48, 0.92, -3.91], "Mo9": [0.05, -3.79, 1.6], "S15": [-1.49, 2.59, 3.1]}}, {"charge": "0", "net_spin_moment_mu_B": 0, "Fermi levels at which our DFT code's HSE06 has it lowest of the charges that stayed at the defect, in eV over the valence edge of monolayer MoS₂ where that layer comes nearest, in a gap of 2.12 eV": [0.19, 1.45], "place": "1.5 Å into the monolayer MoS₂ from interface 2", "atoms_with_a_hole": [{"atom": "Mo12", "which": "2.4 Å from the defect's centre", "place": "3.0 Å into the monolayer MoS₂ from interface 1", "bonds_angstrom": {"S13": 2.358, "S4": 2.368, "S43": 2.373, "S5": 2.382, "S44": 2.389}, "iao_charge": 0.37, "Mo 3d shift, eV": {"HSE06": -0.13, "r²SCAN": -0.15, "PBEsol": -0.15}, "parts_of_PBEsol's_shift_eV": {"initial_state": -0.06, "final_state": -0.09}, "change_eV": {"HSE06": -0.13, "r²SCAN": -0.15, "PBEsol": -0.15}, "parts_of_PBEsol's_change_eV": {"initial_state": -0.06, "final_state": -0.09}, "size_check_eV": 0.01}, {"atom": "S13", "which": "3.2 Å from the defect's centre", "place": "1.5 Å into the monolayer MoS₂ from interface 1", "bonds_angstrom": {"Mo23": 2.347, "Mo12": 2.358, "Mo26": 2.36}, "bond_angles_degrees": [81, 81, 82], "iao_charge": -0.14, "S 2p shift, eV": {"HSE06": -0.14, "r²SCAN": -0.14, "PBEsol": -0.16}, "parts_of_PBEsol's_shift_eV": {"initial_state": -0.19, "final_state": 0.03}, "change_eV": {"HSE06": -0.06, "r²SCAN": -0.07, "PBEsol": -0.08}, "parts_of_PBEsol's_change_eV": {"initial_state": -0.13, "final_state": 0.05}, "size_check_eV": 0.01}], "near_atoms_angstrom": {"Mo26": [0.03, 1.65, 1.59], "Mo12": [-1.5, -1.01, 1.59], "Mo23": [1.56, -1.02, 1.62], "S16": [-1.51, 2.57, 0.02], "S28": [1.58, 2.58, 0.04], "S44": [-3.06, -0.12, 0.0], "S25": [3.09, -0.11, 0.06], "S13": [0.02, -0.12, 3.15], "S5": [-1.5, -2.81, 0.03], "S11": [1.56, -2.81, 0.06], "O140": [0.33, -0.9, -3.28], "Mo48": [-3.1, 1.69, 1.54], "Mo38": [3.16, 1.7, 1.59], "O181": [1.76, 1.09, -3.35], "Hf76": [-0.47, 0.9, -3.9], "Mo9": [0.02, -3.76, 1.59], "O136": [-2.36, 1.64, -3.21]}, "PBEsol's initial-state changes of the near atoms' lines, with no hole, eV": {"Mo26 3d": -0.04, "Mo12 3d": -0.06, "Mo23 3d": -0.06, "S16 2p": 0.01, "S28 2p": 0.0, "S44 2p": -0.01, "S25 2p": 0.0, "S13 2p": -0.13, "S5 2p": -0.01, "S11 2p": 0.01, "O140 1s": 0.0, "Mo48 3d": 0.02, "Mo38 3d": 0.02, "O181 1s": -0.01, "Hf76 4f": 0.01, "Mo9 3d": 0.01, "O136 1s": 0.01}}, {"charge": "−1", "net_spin_moment_mu_B": 1, "hirshfeld_spins_in_dft's_HSE06": {"Mo12": 0.63, "Mo23": -0.3, "Mo26": 0.62}, "Fermi levels at which our DFT code's HSE06 has it lowest of the charges that stayed at the defect, in eV over the valence edge of monolayer MoS₂ where that layer comes nearest, in a gap of 2.12 eV": [1.45, 1.99], "place": "1.5 Å into the monolayer MoS₂ from interface 2", "atoms_with_a_hole": [{"atom": "Mo12", "which": "2.4 Å from the defect's centre", "place": "3.0 Å into the monolayer MoS₂ from interface 1", "bonds_angstrom": {"S4": 2.349, "S13": 2.367, "S5": 2.377, "S43": 2.39, "S44": 2.403}, "iao_charge": 0.35, "Mo 3d shift, eV": {"HSE06": -0.87, "r²SCAN": -0.84, "PBEsol": -0.82}, "parts_of_PBEsol's_shift_eV": {"initial_state": -0.74, "final_state": -0.08}, "change_eV": {"HSE06": -0.87, "r²SCAN": -0.84, "PBEsol": -0.82}, "parts_of_PBEsol's_change_eV": {"initial_state": -0.74, "final_state": -0.08}, "size_check_eV": -0.01}, {"atom": "S13", "which": "3.1 Å from the defect's centre", "place": "1.5 Å into the monolayer MoS₂ from interface 1", "bonds_angstrom": {"Mo23": 2.348, "Mo12": 2.367, "Mo26": 2.368}, "bond_angles_degrees": [81, 82, 85], "iao_charge": -0.18, "S 2p shift, eV": {"HSE06": -0.57, "r²SCAN": -0.54, "PBEsol": -0.54}, "parts_of_PBEsol's_shift_eV": {"initial_state": -0.63, "final_state": 0.09}, "change_eV": {"HSE06": -0.49, "r²SCAN": -0.47, "PBEsol": -0.46}, "parts_of_PBEsol's_change_eV": {"initial_state": -0.58, "final_state": 0.12}, "size_check_eV": 0.01}], "near_atoms_angstrom": {"Mo12": [-1.5, -0.98, 1.6], "Mo26": [0.1, 1.8, 1.6], "Mo23": [1.58, -0.91, 1.6], "S44": [-3.03, -0.06, 0.0], "S16": [-1.45, 2.67, 0.0], "S25": [3.11, 0.0, 0.04], "S5": [-1.48, -2.75, 0.01], "S13": [0.04, -0.02, 3.13], "S11": [1.58, -2.71, 0.04], "S28": [1.63, 2.69, 0.01], "O140": [0.32, -0.92, -3.28], "Mo48": [-3.08, 1.79, 1.5], "O181": [1.74, 1.07, -3.36], "Mo38": [3.21, 1.81, 1.57], "Mo9": [0.05, -3.68, 1.58], "Hf76": [-0.48, 0.88, -3.89], "O136": [-2.38, 1.62, -3.22]}, "PBEsol's initial-state changes of the near atoms' lines, with no hole, eV": {"Mo12 3d": -0.74, "Mo26 3d": -0.72, "Mo23 3d": -0.47, "S44 2p": -0.37, "S16 2p": -0.36, "S25 2p": -0.3, "S5 2p": -0.36, "S13 2p": -0.58, "S11 2p": -0.32, "S28 2p": -0.35, "O140 1s": -0.05, "Mo48 3d": -0.31, "O181 1s": -0.06, "Mo38 3d": -0.28, "Mo9 3d": -0.29, "Hf76 4f": -0.02, "O136 1s": -0.03}}, {"charge": "−2", "net_spin_moment_mu_B": 2, "hirshfeld_spins_in_dft's_HSE06": {"Mo12": 0.68, "Mo23": 0.66, "Mo26": 0.67, "Mo38": -0.1, "Mo48": -0.1}, "Fermi levels at which our DFT code's HSE06 has it lowest of the charges that stayed at the defect, in eV over the valence edge of monolayer MoS₂ where that layer comes nearest, in a gap of 2.12 eV": [1.99, 2.12], "place": "1.5 Å into the monolayer MoS₂ from interface 2", "atoms_with_a_hole": [{"atom": "Mo12", "which": "2.3 Å from the defect's centre", "place": "3.0 Å into the monolayer MoS₂ from interface 1", "bonds_angstrom": {"S4": 2.369, "S13": 2.372, "S43": 2.373, "S5": 2.386, "S44": 2.398}, "iao_charge": 0.31, "Mo 3d shift, eV": {"HSE06": -1.47, "r²SCAN": -1.39, "PBEsol": -1.3}, "parts_of_PBEsol's_shift_eV": {"initial_state": -1.26, "final_state": -0.04}, "change_eV": {"HSE06": -1.47, "r²SCAN": -1.39, "PBEsol": -1.3}, "parts_of_PBEsol's_change_eV": {"initial_state": -1.26, "final_state": -0.04}, "size_check_eV": -0.01}, {"atom": "S13", "which": "3.1 Å from the defect's centre", "place": "1.5 Å into the monolayer MoS₂ from interface 1", "bonds_angstrom": {"Mo23": 2.355, "Mo12": 2.372, "Mo26": 2.374}, "bond_angles_degrees": [83, 83, 84], "iao_charge": -0.22, "S 2p shift, eV": {"HSE06": -1.0, "r²SCAN": -0.95, "PBEsol": -0.91}, "parts_of_PBEsol's_shift_eV": {"initial_state": -1.05, "final_state": 0.14}, "change_eV": {"HSE06": -0.92, "r²SCAN": -0.87, "PBEsol": -0.83}, "parts_of_PBEsol's_change_eV": {"initial_state": -1.0, "final_state": 0.17}, "size_check_eV": 0.01}], "near_atoms_angstrom": {"Mo12": [-1.47, -0.87, 1.59], "Mo26": [0.11, 1.86, 1.58], "Mo23": [1.68, -0.87, 1.64], "S44": [-2.99, 0.03, -0.03], "S5": [-1.43, -2.66, 0.01], "S16": [-1.42, 2.74, -0.03], "S11": [1.64, -2.65, 0.05], "S13": [0.09, 0.05, 3.12], "S25": [3.16, 0.07, 0.03], "S28": [1.66, 2.75, 0.0], "O140": [0.3, -0.94, -3.28], "Mo48": [-3.05, 1.87, 1.48], "O181": [1.73, 1.05, -3.37], "Mo9": [0.1, -3.63, 1.56], "Hf76": [-0.5, 0.86, -3.89], "Mo38": [3.27, 1.89, 1.54], "O136": [-2.4, 1.61, -3.23]}, "PBEsol's initial-state changes of the near atoms' lines, with no hole, eV": {"Mo12 3d": -1.26, "Mo26 3d": -1.22, "Mo23 3d": -1.24, "S44 2p": -0.69, "S5 2p": -0.68, "S16 2p": -0.68, "S11 2p": -0.68, "S13 2p": -1.0, "S25 2p": -0.64, "S28 2p": -0.68, "O140 1s": -0.12, "Mo48 3d": -0.6, "O181 1s": -0.12, "Mo9 3d": -0.6, "Hf76 4f": -0.06, "Mo38 3d": -0.59, "O136 1s": -0.08}}], "agreement_of_the_functionals_on_the_changes": {"margin": 0.1, "all methods": {"on_each_atom's_sign": {"agree": 5, "disagree": 0, "too_close_to_tell": 1}, "on_each_pair's_order": {"agree": 13, "disagree": 0, "too_close_to_tell": 2}}, "r²SCAN against HSE06": {"on_each_atom's_sign": {"agree": 5, "disagree": 0, "too_close_to_tell": 1}, "on_each_pair's_order": {"agree": 13, "disagree": 0, "too_close_to_tell": 2}, "mean_difference": 0.025, "mean_absolute_difference_as_percent_of_the_mean_size": 5.3, "mean_absolute_difference_in_changes_between_atoms_as_percent_of_their_mean_size": 7.0}, "PBEsol against HSE06": {"on_each_atom's_sign": {"agree": 5, "disagree": 0, "too_close_to_tell": 1}, "on_each_pair's_order": {"agree": 13, "disagree": 0, "too_close_to_tell": 2}, "mean_difference": 0.05, "mean_absolute_difference_as_percent_of_the_mean_size": 9.6, "mean_absolute_difference_in_changes_between_atoms_as_percent_of_their_mean_size": 13.3}}, "median minutes for one hole on 32 CPUs, with each functional starting from the last one's orbitals": {"PBEsol": 6.1, "r²SCAN": 7.0, "HSE06": 52.0}, "run_times": ["single points of the ground state in VASP, in PBEsol, then r²SCAN, then HSE06, 5 runs (197 to 198 atoms): 3,165 to 33,543 s each on 32 vCPUs (AMD EPYC).", "single points with a core hole in VASP, in PBEsol, then r²SCAN, then HSE06, 10 runs (197 to 198 atoms): 2,322 to 9,572 s each on 32 vCPUs (AMD EPYC, Intel Xeon).", "single points with a core hole in VASP, in PBEsol, then r²SCAN, 4 runs (197 atoms): 497 to 2,068 s each on 32 vCPUs (AMD EPYC)."]}